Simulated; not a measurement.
{"material": "amorphous SiO₂/largely crystalline HfO₂ with an oxide layer of 75% W and 25% Pb", "family": "dipole layers between amorphous silica and largely crystalline hafnia", "design": {"dopant": "Pb", "codopant": "W", "share": 75}, "added_cations_1e14_per_cm2": {"Pb": 1.81, "W": 5.44}, "method": "Learned potentials made this structure. NEP89 quenched the two films, and PET-MAD relaxed them, and then, with every mass set to 25 u, melted the middle of the stack at 5000 K, held it at 3200 K for 4.5 ps, cooled it to 1400 K in 9 ps and then to 100 K, and relaxed it. r²SCAN at 500 eV (PAW, Γ point, dipole correction) then relaxed it for up to 12 steps, towards 0.12 eV/Å. Atoms tagged 0 stayed where the potentials put them, and those tagged 2 moved as one body. The undoped stacks' and crystalline oxides' values were calculated beforehand in the DFT code, with the same PAW files. A threshold shift is the vacuum step of a blank, which is the same stack with a layer of HfO₂, less this stack's.", "check_against_measurements": "This method missed its check: for six elements, differences between mean shifts were 0.32 V off, where 0.25 was allowed and predicting no change gives 0.44. That supports a large change's direction, and not its size. The other quantities are unchecked. No measured shift was compared for Pb. No measured shift was compared for W.", "limits": "There is no silicon channel, gate metal or fixed charge, and the layer was put at the interface by hand. The potentials have no explicit long-range electrostatics. PET-MAD's energies favour large dipoles more than r²SCAN's do, so it probably exaggerates differences between layers. The slab's free faces can set its gap. The melt's height is fixed by an assumed volume for each oxide, which the added thickness mostly repeats.", "note": "This is one small glass. Its step scatters from glass to glass by 0.6 to 1.2 V, depending on the layer, so only the mean of many is a prediction. A state's shares are as the DFT code divides it among the atoms, and another division would give other shares.", "zero_of_the_shifts": "The blank only adds HfO₂ to HfO₂, which should shift nothing, yet its vacuum step lies 0.26 ± 0.05 V from that of the stack with no layer, for an unknown cause. So the zero of these shifts is unsure by about that much, and those from the blank were mostly more negative than the measured ones.", "threshold_shift_of_all_cells_V": {"mean": -0.523, "standard_error": 0.065, "cells": 128, "mean_from_the_stack_with_no_layer": -0.258}, "r2SCAN": {"vacuum_step_hafnia_less_silica_eV": -0.83, "slab_gap_eV": 2.625, "highest_filled_state_shares": {"O": 0.77, "Si": 0.02, "Hf": 0.02, "Pb": 0.16, "W": 0.02}, "lowest_empty_state_shares": {"O": 0.36, "Si": 0.01, "Hf": 0.02, "Pb": 0.01, "W": 0.6}, "threshold_shift_V": -0.566, "largest_force_left_eV_per_angstrom": 0.119, "dopants": {"Pb": {"effective_coordination_number": 3.48, "oxygen_bond_angstrom": 2.335, "share_of_its_oxygens_on_Si": 0.25, "share_of_its_oxygens_on_Hf": 0.5}, "W": {"effective_coordination_number": 4.67, "oxygen_bond_angstrom": 1.841, "share_of_its_oxygens_on_Si": 0.21, "share_of_its_oxygens_on_Hf": 0.57}}, "Si_O_Si_bridges": 44, "oxygens_on_one_Si": 8, "O_O_bonds": 0}, "structure_from_the_learned_potentials": {"cell_angstrom": [10.5, 10.5, 30.0], "elements": "O O Si O Si O O O O O Si Si O O O O O O O Si O O Si O O O O O Si O O O O Si O Si O Si O O Si O O O Si O O O Si O Si Si Si Si Si O O O O O O O O O Si Si Si Si O Si O Si O O O Hf O O O O O O O Hf Hf O O O O O Hf Hf O O O O O O Hf Hf O O Hf O Hf O O Hf Hf O Hf Hf O O Hf O Hf O O Hf O O O O O O Hf O Hf O O Hf O O O Hf O Hf Hf O O Hf Hf O O O O Pb O W O W O W O O O O O O O O O O O W Pb O W W O O", "tags": "1110110010000111110001001100101010111010100110110100000000110000011111112122121211122221112122111121111112211221122212222121222211221112112221121111111111111111111111111111", "positions_angstrom": [[7.529, 5.235, 14.869], [0.012, 3.913, 9.402], [2.231, 0.493, 9.254], [2.556, 7.418, 8.495], [0.058, 2.589, 10.389], [7.255, 7.194, 17.498], [2.048, 0.667, 7.668], [3.734, 3.728, 5.735], [1.582, 9.548, 9.674], [0.396, 8.59, 7.451], [4.088, 7.032, 8.145], [5.14, 9.681, 6.616], [4.251, 5.845, 7.057], [0.402, 2.671, 11.988], [2.43, 0.927, 12.619], [7.09, 4.217, 12.452], [0.258, 7.254, 9.734], [1.337, 5.642, 11.548], [7.866, 5.01, 7.346], [4.957, 4.532, 6.419], [5.914, 10.472, 7.817], [8.268, 10.459, 9.066], [1.022, 4.642, 8.308], [4.654, 8.32, 7.355], [6.381, 1.442, 10.174], [6.067, 9.378, 10.0], [7.579, 8.41, 7.646], [7.849, 2.363, 8.085], [6.424, 4.66, 13.911], [9.134, 9.117, 5.574], [5.911, 2.783, 19.417], [1.551, 3.405, 7.396], [7.273, 4.276, 9.754], [1.189, 8.236, 8.799], [4.922, 0.204, 12.025], [0.004, 6.57, 11.231], [5.013, 6.89, 9.407], [7.139, 3.821, 8.165], [4.492, 7.731, 11.997], [9.204, 5.132, 5.203], [2.585, 4.854, 10.863], [6.347, 9.361, 5.54], [3.873, 10.435, 5.943], [2.318, 4.977, 9.252], [5.255, 0.267, 10.448], [7.524, 7.031, 5.459], [6.664, 6.407, 11.208], [1.208, 1.573, 9.863], [2.306, 0.413, 6.085], [3.797, 0.536, 9.71], [7.704, 5.474, 5.797], [7.001, 9.549, 8.641], [0.225, 5.644, 5.59], [2.143, 3.384, 5.855], [7.676, 8.526, 6.021], [5.615, 3.677, 7.636], [6.231, 4.824, 5.39], [2.024, 1.841, 5.351], [4.066, 5.378, 11.182], [9.058, 1.981, 10.425], [0.423, 7.21, 5.134], [0.58, 5.734, 7.184], [1.295, 9.807, 5.419], [1.266, 4.502, 5.026], [0.193, 8.676, 5.859], [5.089, 6.606, 10.98], [7.607, 5.083, 11.152], [7.861, 1.486, 9.468], [9.155, 5.61, 11.208], [3.84, 0.265, 13.237], [2.742, 3.335, 11.418], [1.933, 2.536, 12.582], [9.243, 6.919, 23.14], [0.384, 10.192, 17.655], [7.494, 9.672, 24.913], [5.746, 8.383, 24.534], [4.107, 0.363, 21.242], [2.248, 4.399, 22.95], [4.046, 8.302, 21.122], [3.998, 1.989, 24.972], [5.451, 7.768, 15.285], [1.928, 8.021, 16.364], [4.102, 6.991, 17.494], [9.25, 3.14, 24.538], [0.495, 0.555, 23.439], [5.752, 4.391, 22.953], [0.499, 1.989, 24.967], [5.326, 5.883, 13.582], [0.545, 5.461, 21.17], [7.47, 5.498, 21.314], [9.244, 8.384, 24.532], [9.274, 9.523, 20.818], [3.991, 9.673, 24.908], [7.495, 7.231, 24.96], [7.502, 0.345, 21.364], [0.436, 8.338, 21.177], [3.983, 3.015, 20.965], [4.75, 2.006, 17.182], [7.495, 5.8, 23.433], [0.749, 1.341, 19.082], [7.437, 8.323, 21.077], [0.38, 2.99, 20.468], [5.729, 9.475, 20.861], [0.864, 4.731, 15.811], [2.232, 9.381, 20.831], [3.993, 7.233, 24.959], [3.996, 4.428, 24.905], [2.23, 4.063, 20.594], [0.33, 6.896, 19.661], [0.491, 9.674, 24.904], [3.994, 5.802, 23.433], [7.487, 6.866, 19.671], [5.771, 5.638, 19.438], [7.5, 1.987, 24.974], [3.996, 0.555, 23.446], [0.497, 4.43, 24.901], [3.98, 6.807, 19.684], [5.749, 9.642, 22.955], [2.246, 6.922, 23.136], [5.75, 3.137, 24.54], [2.248, 1.669, 23.151], [10.162, 2.259, 14.767], [5.745, 6.916, 23.143], [0.544, 0.316, 21.076], [2.243, 9.645, 22.95], [9.248, 4.394, 22.95], [2.248, 3.141, 24.536], [5.749, 1.666, 23.158], [4.107, 1.575, 19.499], [0.288, 2.483, 17.414], [9.246, 1.67, 23.154], [7.497, 0.552, 23.446], [2.65, 5.298, 19.03], [9.098, 5.6, 19.404], [2.496, 0.166, 19.264], [2.244, 8.385, 24.529], [3.964, 5.513, 21.295], [5.708, 4.235, 20.871], [0.495, 5.804, 23.428], [7.5, 4.428, 24.908], [9.24, 9.645, 22.953], [9.231, 4.14, 20.773], [2.277, 5.962, 16.854], [0.496, 7.234, 24.955], [9.015, 0.613, 19.445], [3.424, 4.235, 16.313], [8.476, 2.994, 19.116], [8.971, 5.614, 16.489], [7.512, 2.877, 21.358], [4.101, 2.65, 15.697], [5.48, 3.52, 14.664], [7.463, 1.695, 19.893], [2.193, 7.839, 19.474], [0.921, 2.886, 15.737], [4.354, 1.209, 14.424], [0.575, 9.914, 14.698], [5.638, 8.155, 19.184], [0.618, 6.337, 17.794], [6.034, 0.414, 19.391], [2.16, 3.159, 14.038], [3.646, 9.236, 13.816], [5.701, 9.701, 17.042], [2.949, 6.589, 14.573], [10.397, 7.724, 12.329], [2.407, 2.618, 19.094], [4.304, 7.415, 13.881], [0.034, 9.868, 12.512], [9.214, 8.122, 19.328], [5.67, 8.004, 17.149], [0.475, 9.052, 16.254], [2.408, 1.757, 16.057], [9.579, 8.005, 16.107]]}, "structure_after_r2SCAN": {"cell_angstrom": [10.5, 10.5, 30.0], "elements": "O O Si O Si O O O O O Si Si O O O O O O O Si O O Si O O O O O Si O O O O Si O Si O Si O O Si O O O Si O O O Si O Si Si Si Si Si O O O O O O O O O Si Si Si Si O Si O Si O O O Hf O O O O O O O Hf Hf O O O O O Hf Hf O O O O O O Hf Hf O O Hf O Hf O O Hf Hf O Hf Hf O O Hf O Hf O O Hf O O O O O O Hf O Hf O O Hf O O O Hf O Hf Hf O O Hf Hf O O O O Pb O W O W O W O O O O O O O O O O O W Pb O W W O O", "tags": "1110110010000111110001001100101010111010100110110100000000110000011111112122121211122221112122111121111112211221122212222121222211221112112221121111111111111111111111111111", "positions_angstrom": [[7.565, 5.48, 14.805], [0.007, 3.92, 9.382], [2.239, 0.495, 9.251], [2.556, 7.418, 8.495], [0.071, 2.607, 10.371], [7.461, 7.681, 17.234], [2.048, 0.667, 7.668], [3.734, 3.728, 5.735], [1.588, 9.552, 9.675], [0.396, 8.59, 7.451], [4.088, 7.032, 8.145], [5.14, 9.681, 6.616], [4.251, 5.845, 7.057], [0.44, 2.756, 11.951], [2.506, 1.101, 12.547], [7.116, 4.323, 12.428], [0.244, 7.286, 9.729], [1.344, 5.703, 11.531], [7.866, 5.01, 7.346], [4.957, 4.532, 6.419], [5.914, 10.472, 7.817], [8.277, 10.457, 9.056], [1.022, 4.642, 8.308], [4.654, 8.32, 7.355], [6.401, 1.471, 10.132], [6.08, 9.406, 10.008], [7.579, 8.41, 7.646], [7.849, 2.363, 8.085], [6.476, 4.872, 13.856], [9.134, 9.117, 5.574], [6.103, 3.367, 19.144], [1.551, 3.405, 7.396], [7.285, 4.295, 9.744], [1.189, 8.236, 8.799], [4.999, 0.363, 12.01], [0.006, 6.618, 11.231], [5.058, 6.882, 9.366], [7.139, 3.821, 8.165], [4.57, 7.921, 11.869], [9.204, 5.132, 5.203], [2.601, 4.954, 10.826], [6.347, 9.361, 5.54], [3.873, 10.435, 5.943], [2.314, 5.031, 9.222], [5.274, 0.31, 10.429], [7.524, 7.031, 5.459], [6.714, 6.485, 11.14], [1.212, 1.573, 9.859], [2.306, 0.413, 6.085], [3.804, 0.533, 9.703], [7.704, 5.474, 5.797], [7.001, 9.549, 8.641], [0.225, 5.644, 5.59], [2.143, 3.384, 5.855], [7.676, 8.526, 6.021], [5.615, 3.677, 7.636], [6.231, 4.824, 5.39], [2.024, 1.841, 5.351], [4.049, 5.524, 11.198], [9.08, 1.98, 10.417], [0.423, 7.21, 5.134], [0.58, 5.734, 7.184], [1.295, 9.807, 5.419], [1.266, 4.502, 5.026], [0.193, 8.676, 5.859], [5.132, 6.694, 10.952], [7.63, 5.142, 11.113], [7.886, 1.486, 9.456], [9.18, 5.645, 11.174], [3.896, 0.475, 13.195], [2.78, 3.413, 11.281], [1.991, 2.674, 12.488], [9.451, 7.503, 22.847], [0.557, 10.79, 17.387], [7.702, 10.256, 24.62], [5.954, 8.967, 24.241], [4.309, 0.928, 20.966], [2.456, 4.983, 22.657], [4.254, 8.877, 20.821], [4.205, 2.573, 24.679], [5.699, 8.113, 15.016], [2.034, 8.544, 16.121], [4.274, 7.524, 17.205], [9.458, 3.724, 24.245], [0.703, 1.139, 23.146], [5.959, 4.975, 22.66], [0.707, 2.573, 24.674], [5.405, 6.096, 13.455], [0.737, 6.046, 20.892], [7.674, 6.079, 21.019], [9.452, 8.968, 24.239], [9.467, 10.097, 20.529], [4.199, 10.257, 24.615], [7.703, 7.815, 24.667], [7.695, 0.932, 21.072], [0.63, 8.92, 20.893], [4.187, 3.61, 20.705], [4.791, 2.348, 17.083], [7.703, 6.384, 23.14], [0.949, 1.904, 18.83], [7.623, 8.904, 20.78], [0.564, 3.568, 20.23], [5.928, 10.059, 20.568], [0.997, 5.282, 15.513], [2.436, 9.947, 20.545], [4.2, 7.817, 24.666], [4.203, 5.012, 24.612], [2.421, 4.637, 20.342], [0.52, 7.471, 19.385], [0.699, 10.258, 24.611], [4.202, 6.386, 23.14], [7.691, 7.434, 19.392], [5.962, 6.226, 19.162], [7.707, 2.571, 24.682], [4.204, 1.139, 23.153], [0.705, 5.014, 24.608], [4.166, 7.383, 19.393], [5.957, 10.226, 22.662], [2.454, 7.506, 22.843], [5.958, 3.721, 24.247], [2.456, 2.253, 22.858], [10.168, 2.9, 14.685], [5.953, 7.5, 22.85], [0.744, 0.893, 20.792], [2.451, 10.229, 22.657], [9.456, 4.978, 22.657], [2.456, 3.725, 24.243], [5.956, 2.25, 22.865], [4.286, 2.152, 19.247], [0.436, 3.156, 17.261], [9.454, 2.254, 22.861], [7.705, 1.136, 23.154], [2.835, 5.86, 18.76], [9.294, 6.176, 19.113], [2.696, 0.73, 18.99], [2.452, 8.969, 24.236], [4.156, 6.101, 21.006], [5.894, 4.818, 20.585], [0.702, 6.388, 23.135], [7.708, 5.012, 24.615], [9.447, 10.229, 22.66], [9.432, 4.718, 20.491], [2.434, 6.445, 16.623], [0.704, 7.818, 24.662], [9.209, 1.195, 19.172], [3.405, 4.536, 16.158], [8.653, 3.595, 18.825], [9.163, 6.114, 16.24], [7.734, 3.447, 21.079], [4.096, 2.934, 15.588], [5.501, 3.768, 14.595], [7.665, 2.282, 19.599], [2.379, 8.407, 19.192], [1.026, 3.441, 15.554], [4.381, 1.441, 14.374], [0.669, 10.396, 14.392], [5.814, 8.747, 18.863], [0.778, 6.852, 17.526], [6.252, 0.981, 19.095], [2.261, 3.43, 13.874], [3.706, 9.442, 13.729], [5.982, 10.177, 16.621], [3.099, 6.877, 14.518], [10.385, 7.784, 12.319], [2.586, 3.185, 18.879], [4.445, 7.67, 13.76], [-0.007, 9.94, 12.301], [9.41, 8.7, 19.049], [5.885, 8.502, 16.89], [0.618, 9.616, 16.006], [2.402, 2.118, 15.936], [9.709, 8.59, 15.924]]}, "run_times": ["melt and quench of 2 cells with the learned potential PET-MAD, 64 runs (172 atoms): 2,232 to 5,396 s each on 4 vCPUs (AMD EPYC, Intel Xeon).", "r²SCAN relaxation, 128 runs (172 atoms): 120 to 1,000 s each on 16 vCPUs (AMD EPYC, Intel Xeon).", "HSE06 single point, 4 runs (172 atoms): 479 to 562 s each on 16 vCPUs (AMD EPYC)."]}